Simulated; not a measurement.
{"formula": "C12H20CuN12Na2O18", "space_group": "P-1", "property": "orbital make-up of the electronic states", "method": {"name": "r²SCAN+rVV10, with Löwdin's projections of the states", "program": "our DFT code", "known_error": "In our tests on 61 crystals, our DFT code and VASP agreed within 0.05 eV on a centre and 1 point on a share nine times in ten, but another choice of orbitals often changes a share by 10 to 60% of itself, and typically moves a centre by 0.1 eV, or by 0.3 for an early metal's d and 0.7 for a metal's p."}, "notes": ["Our DFT code projects the states on free atoms' orbitals, made orthogonal by Löwdin's method, and our own script averages over energy, so counts and shares are approximate.", "A shell's centre is the mean energy of the middle 80% of its filled states, over all its element's atoms, and its marks are the means around their 10% and 90% points. Its count includes its share of the bonds, so a formally empty shell has one too.", "Energies are from the valence-band top, and states are counted down to −12 eV. A shell may have gaps between its marks, so its centre is a mean and needn't be a level. Weight in a distant band can pull a mark far out, and the centre too.", "The shares of the highest filled and the lowest empty state are means over any states that are degenerate with them. Those within 0.3 eV can differ, since a flatter band nearby can outweigh that state.", "The rest of the states lies in shells that aren't named, such as most elements' outer s, or in no orbital, as between the atoms. Most metals' empty p shells aren't projected on, so their neighbours' counts and shares take in part of that weight.", "The remaining notes are on the crystal's structure and ground state.", "r²SCAN binds monovalent Cu in oxides too weakly against divalent Cu and the metal, by about 0.1 eV for each Cu atom in our test against measurement. So it makes Cu₂O unstable against CuO and Cu, though the real one is stable.", "Without a U, the gap in r²SCAN+rVV10 of a compound with moments on an open d shell can be several times too narrow.", "r²SCAN+rVV10 can choose the wrong magnetic order, or give one to a crystal that really has none."], "caution": "Some of these results are doubtful; see the notes after them.", "structure": {"cell": {"a": 6.538, "b": 10.339, "c": 10.349, "alpha": 61.78, "beta": 82.72, "gamma": 72.6}, "sites": [["Na", "2i", 0.2397, 0.4728, 0.5968], ["Cu", "1a", 0, 0, 0], ["C", "2i", 0.0526, 0.6703, 0.8022], ["C", "2i", 0.1034, 0.0859, 0.1984], ["C", "2i", 0.1012, 0.7091, 0.008], ["C", "2i", 0.3233, 0.9347, 0.6084], ["C", "2i", 0.4711, 0.2685, 0.1898], ["C", "2i", 0.4835, 0.6945, 0.6031], ["O", "2i", 0.004, 0.328, 0.6053], ["O", "2i", 0.0861, 0.5884, 0.7425], ["O", "2i", 0.1823, 0.6575, 0.1307], ["O", "2i", 0.2106, 0.9508, 0.2628], ["O", "2i", 0.2091, 0.0687, 0.5432], ["O", "2i", 0.2801, 0.0076, 0.9141], ["O", "2i", 0.3952, 0.3273, 0.0634], ["O", "2i", 0.4257, 0.2563, 0.8192], ["O", "2i", 0.4876, 0.3873, 0.4569], ["N", "2i", 0.0163, 0.1445, 0.064], ["N", "2i", 0.0647, 0.18, 0.2635], ["N", "2i", 0.1313, 0.6189, 0.9396], ["N", "2i", 0.3601, 0.8418, 0.5417], ["N", "2i", 0.4093, 0.8773, 0.7425], ["N", "2i", 0.4313, 0.3565, 0.2621], ["H", "2i", 0.0629, 0.6958, 0.2998], ["H", "2i", 0.0643, 0.2313, 0.6024], ["H", "2i", 0.1225, 0.1363, 0.3695], ["H", "2i", 0.2292, 0.5076, 0.9895], ["H", "2i", 0.3242, 0.1017, 0.8827], ["H", "2i", 0.2975, 0.8846, 0.4375], ["H", "2i", 0.3328, 0.9653, 0.8414], ["H", "2i", 0.3385, 0.4687, 0.2117], ["H", "2i", 0.4394, 0.2715, 0.9036], ["H", "2i", 0.4303, 0.7952, 0.1968]], "relaxed_in": "r²SCAN+rVV10", "starting_structure": "a measured one from the Crystallography Open Database"}, "values": {"filled_shells": {"Cu 3d": {"electrons_per_atom": 9.2, "centre_eV": -2.14, "lower_mark_eV": -4.6, "upper_mark_eV": -0.8}, "C 2p": {"electrons_per_atom": 1.7, "centre_eV": -7.16, "lower_mark_eV": -11.0, "upper_mark_eV": -4.7}, "O 2p": {"electrons_per_atom": 4.8, "centre_eV": -3.77, "lower_mark_eV": -7.5, "upper_mark_eV": -1.4}, "N 2p": {"electrons_per_atom": 3.8, "centre_eV": -5.61, "lower_mark_eV": -11.1, "upper_mark_eV": -1.4}, "H 1s": {"electrons_per_atom": 0.4, "centre_eV": -7.8, "lower_mark_eV": -9.9, "upper_mark_eV": -5.0}}, "shares_within_0.3_eV_of_the_valence_band_top_percent": {"Cu 3d": 37, "O 2p": 27, "N 2p": 24, "C 2p": 1, "H 1s": 1, "the rest": 10}, "shares_within_0.3_eV_of_the_conduction_band_bottom_percent": {"Cu 3d": 61, "O 2p": 15, "N 2p": 13, "C 2p": 1, "H 1s": 1, "the rest": 9}, "shares_of_the_highest_filled_state_percent": {"Cu 3d": 36, "O 2p": 28, "N 2p": 24, "C 2p": 1, "H 1s": 1, "the rest": 10}, "shares_of_the_lowest_empty_state_percent": {"Cu 3d": 61, "O 2p": 15, "N 2p": 13, "C 2p": 1, "H 1s": 1, "the rest": 10}, "other_spins_edge_below_the_valence_band_top_eV": 0.83, "other_spins_edge_above_the_conduction_band_bottom_eV": 1.92, "top_and_bottom_have_opposite_spins": true}, "ground_state": {"method": "r²SCAN+rVV10", "program": "our DFT code", "energy_above_hull_meV_per_atom": 18, "magnetic_order": "ferromagnetic", "kind_of_order_is_decided_in_this_method": false}, "notes_on_the_results": {"notes": ["What a shell has below the lowest energy that is counted, as in the 2s bands of N, O and F, is left out, so its count can be short. That limit may run through a band here, so the marks and centres of C 2p and N 2p may depend on it.", "The remaining notes are on the crystal's structure and ground state.", "Its volume ends 6% smaller than in the measured structure from which it began. The calculation leaves out thermal and zero-point expansion.", "The magnetic order is undecided, since the lowest states are too close to rank with confidence."]}, "run_times": {"this_property": ["Our DFT code, r²SCAN+rVV10 single point with density of states (65 atoms, 36 k-points, 378-point k-mesh for the density of states, spin-polarised): 8.7 min on 16 vCPUs (AMD EPYC)."]}}